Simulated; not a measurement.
{"formula": "K2PtCl6", "space_group": "I4/m", "property": "Bader charges", "method": {"name": "r²SCAN+rVV10, with Bader's analysis of the density", "program": "our DFT code", "known_error": "In our tests on over 100 crystals, our DFT code's and VASP's mean charges of an element differed by 0.01 e in the median, and by about 0.3 e at most, in perchlorates, where our DFT code's match a calculation with all the electrons."}, "notes": ["A Bader charge is not an oxidation state: in a salt it's usually smaller, and in an alloy it also counts how the atoms share the space.", "Our own script averages the atoms' charges, and gives any maximum of the density on a bond between two like atoms of a non-metal or metalloid to those atoms.", "The values leave out spin–orbit coupling.", "The remaining notes are on the crystal's structure and ground state.", "In our tests on compounds of Rh, Ir, Pd, Pt or Au with oxygen or a halogen, the gap in r²SCAN+rVV10 was typically 30 to 50% narrower than HSE06's, which may itself be too wide.", "With spin–orbit coupling a gap in r²SCAN+rVV10 is usually too narrow, so it needn't be nearer the real one than the gap without."], "structure": {"cell": {"a": 6.814, "c": 9.717}, "sites": [["K", "4d", 0, 0.5, 0.25], ["Pt", "2a", 0, 0, 0], ["Cl", "4e", 0, 0, 0.2395], ["Cl", "8h", 0.2253, 0.2566, 0]], "relaxed_in": "r²SCAN+rVV10", "starting_structure": "a calculated one from the Open Quantum Materials Database"}, "values": {"mean_charges_e": {"K": 0.88, "Pt": 1.06, "Cl": -0.47}, "mean_basin_volumes_Å3": {"K": 21.0, "Pt": 14.1, "Cl": 28.2}}, "ground_state": {"method": "r²SCAN+rVV10", "program": "our DFT code", "energy_above_hull_meV_per_atom": 0, "magnetic_order": "none"}, "run_times": {"this_property": ["Our DFT code, r²SCAN+rVV10 single point with Bader charges (9 atoms, 200 k-points): 28 s on 4 vCPUs (Intel Xeon)."]}}